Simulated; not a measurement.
{"formula": "Y3Zr3TaN8", "space_group": "R-3m", "property": "relaxed structure and formation energy", "method": {"name": "r²SCAN", "program": "dft", "known_error": "On compounds other than oxides and halides in our tests, it missed measured formation enthalpies by 0.06 eV per atom and volumes by 1.6% on average. Its competing phases and elements may have used any of our builds. Put on one zero, their energies agreed within 0.13 meV per atom in nine of ten, but about one magnetic run in fifty ended in another state."}, "notes": ["A learned potential took the relaxation's first steps, and DFT finished it. No distortion of lower symmetry was looked for, except any that an order of spins or orbitals brings, so the crystal may be unstable against one.", "The values with spin–orbit coupling rest on a further run, with no atom moved. All the others leave it out.", "The hull is built from a list of measured and predicted phases of these elements, in the same method. Most of those were relaxed by a learned potential and then loosely by DFT, which in a few left the potential's cell as it was.", "In our tests the cohesive energies of 22 transition metals missed by 0.4 eV per atom on average, and a compound carries its elements' errors in proportion.", "The states at the Fermi level are averaged over about 0.1 eV.", "A label such as N1 counts that element's sites, in the structure's order.", "The formation energy is relative to hcp Y (ferromagnetic in r²SCAN, unlike the real metal; the moments lower that metal by about 40 meV per Y atom), ω-Zr (lower in r²SCAN than its usual form), bcc Ta and N₂ molecules.", "Our list of phases has no other structure of this formula, so none was compared."], "values": {"formation_energy_eV_per_atom": -1.817, "energy_above_hull_meV_per_atom": 41, "cohesive_energy_eV_per_atom": 6.86, "band_gap_eV": 0.0, "states_at_fermi_level_per_eV_per_atom": 0.16, "unenhanced_sommerfeld_coefficient_mJ_per_K2_per_mol_of_atoms": 0.38, "density_g_per_cm3": 6.82, "volume_Å3_per_atom": 13.52, "magnetic_order": "none", "formation_energy_with_spin_orbit_eV_per_atom": -1.817, "band_gap_with_spin_orbit_eV": 0.0, "states_at_fermi_level_with_spin_orbit_per_eV_per_atom": 0.16, "dimensions_of_bonding": 3, "is_polar": false, "nearest_neighbours_Å": {"Ta–N": 2.13, "Zr–N": 2.27, "Y–N": 2.39}, "neighbours": {"Y": "6 N (2 at 2.39 and 4 at 2.42 Å), 4 Y at 3.26 Å, 4 Zr at 3.34 Å and 2 Ta at 3.34 Å [YN₆ octahedron, angles 79 to 101°]", "Zr": "6 N (4 at 2.27 and 2 at 2.28 Å), 4 Zr at 3.26 Å, 2 Ta at 3.26 Å and 4 Y at 3.34 Å [ZrN₆ octahedron, angles 81 to 99°]", "Ta": "6 N at 2.13 Å, 6 Zr at 3.26 Å and 6 Y at 3.34 Å [TaN₆ octahedron]", "N1": "3 Zr at 2.28 Å and 3 Y at 2.39 Å", "N2": "1 Ta at 2.13 Å, 2 Zr at 2.27 Å and 2 Y at 2.42 Å"}, "lowest_mixture_of_other_formulas": [{"formula": "YZr4N6", "space_group": "Cmcm", "share_of_atoms": 0.367, "formation_energy_eV_per_atom": -1.917, "structure_is_from": "Alexandria"}, {"formula": "YTa2N4", "space_group": "Cmcm", "share_of_atoms": 0.233, "formation_energy_eV_per_atom": -1.567, "structure_is_from": "OQMD"}, {"formula": "YZrN2", "space_group": "R-3m", "share_of_atoms": 0.2, "formation_energy_eV_per_atom": -1.974, "structure_is_from": "Alexandria"}, {"formula": "Y5ZrN6", "space_group": "C2/m", "share_of_atoms": 0.2, "formation_energy_eV_per_atom": -1.976, "structure_is_from": "Alexandria"}], "energy_above_that_mixture_meV_per_atom": 41}, "structure": {"cell": {"a": 6.517, "c": 16.546}, "sites": [["Y", "9d", 0.5, 0, 0.5], ["Zr", "9e", 0.5, 0, 0], ["Ta", "3a", 0, 0, 0], ["N", "6c", 0, 0, 0.2558], ["N", "18h", 0.1568, 0.8432, 0.0713]], "relaxed_in": "r²SCAN", "before_relaxation": {"source": "a calculated one from the Alexandria database", "space_group": "R-3m", "cell": {"a": 6.558, "c": 16.623}, "sites": [["Y", "9d", 0.5, 0, 0.5], ["Zr", "9e", 0.5, 0, 0], ["Ta", "3a", 0, 0, 0], ["N", "6c", 0, 0, 0.2555], ["N", "18h", 0.1568, 0.8432, 0.0717]]}}, "notes_on_the_results": {"notes": ["Through its 6 N, Y shares edges with 4 Y, 4 Zr and 2 Ta, and corners with 6 Zr. Through its 6 N, Zr shares edges with 4 Y, 4 Zr and 2 Ta, and corners with 6 Y. Through its 6 N, Ta shares edges with 6 Y and 6 Zr.", "No lower state came from starting with parallel spins."]}, "run_times": {"relaxation_and_ground_state": ["The learned potential PET-MAD, first guess at the structure, which DFT may not use (15 atoms): 14 s on 4 vCPUs (AMD EPYC).", "r²SCAN single point, 5 runs (15 atoms): from 10 s (196 k-points, light settings) to 16 s (196 k-points, spin-polarised, light settings) on 4 vCPUs (AMD EPYC), summing to 65 s.", "r²SCAN relaxation (15 atoms, 6×6×6 k-mesh, 5 steps): 8 s on 16 vCPUs (AMD EPYC).", "r²SCAN single point with band energies (15 atoms, 6×6×6 k-mesh, bands at 111 k-points): 10 s on 16 vCPUs (AMD EPYC).", "r²SCAN single point with density of states (15 atoms, 98 k-points, 784-point k-mesh for the density of states): 8 s on 16 vCPUs (AMD EPYC).", "r²SCAN+SOC single point with density of states (15 atoms, 98 k-points, 784-point k-mesh for the density of states): 20 s on 16 vCPUs (AMD EPYC).", "Together these used 18 vCPU-minutes."]}}